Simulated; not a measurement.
{"formula": "SrCu2O3", "space_group": "Cmmm", "property": "vacancy", "of": {"defect": "O vacancy", "site": ["O", "4j", 0, 0.1703, 0.5], "charge": 0}, "method": {"name": "r²SCAN supercell, relaxed in a fixed cell", "program": "dft", "known_error": "In 25 pure metals the vacancy's energy was 0.3 eV from the measured one on average and up to 1.1 eV off, and O's in twelve oxides 0.8 eV and up to 1.9; no alloy or metallic compound was checked, and of magnetic compounds only two oxides, whose O vacancies were 0.3 and 0.9 eV too high."}, "notes": ["It is in an antiferromagnetic supercell of 96 atoms that repeats every 10.5 Å.", "In the compound the chemical potential of O is at most its element's, and wherever it is lower, the vacancy costs less by as much.", "Only the neutral defect was calculated, though in a crystal with a gap a charged one may cost less.", "An element's sites are numbered in the order in which the structure lists them.", "The remaining notes are on the crystal's structure and ground state.", "The measured crystal that matches it was made under high pressure, and may be only metastable at normal pressure.", "r²SCAN can choose the wrong magnetic order, or give one to a crystal that really has none."], "caution": "The crystal's structure or ground state is in some doubt; see the notes after the results.", "values": {"formation_energy_with_its_atom_put_in_its_element_eV": 2.64, "the_same_with_no_atom_moved_eV": 3.08, "element_as": "O₂ molecules", "change_of_net_moment_muB": 0.0}, "structure": {"cell": {"a": 3.919, "b": 11.526, "c": 3.505}, "sites": [["Sr", "2a", 0, 0, 0], ["Cu", "4j", 0, 0.3347, 0.5], ["O", "2c", 0.5, 0, 0.5], ["O", "4j", 0, 0.1703, 0.5]], "relaxed_in": "r²SCAN", "starting_structure": "a calculated one from the Materials Project"}, "ground_state": {"method": "r²SCAN", "program": "dft", "energy_above_hull_meV_per_atom": 8, "magnetic_order": "antiferromagnetic"}, "notes_on_the_results": {"notes": ["Of the sites that DFT relaxed, the cheapest is O2.", "Relaxing moves the nearest atoms: 3 Cu by 0.07 Å inwards on average.", "The crystal's gap in r²SCAN is 1.10 eV, and the vacancy leaves 2.0 electrons in it, about 0.3 eV above the valence band, and 1.0 empty states in it, about 0.8 eV above the valence band.", "A learned potential (PET-OMat) gave DFT its first guess, and found no other low minimum by pushing the atoms around this vacancy. A further site was relaxed only with that potential, which puts O1 higher, though it can misrank them.", "The remaining notes are on the crystal's structure and ground state.", "The crystal's relaxation began in space group Pmmn with 12 atoms in the primitive cell, and ended within 0.03 Å of the higher symmetry of space group Cmmm.", "Without a U, the gap in r²SCAN of a compound with moments on an open d shell can be several times too narrow."]}, "run_times": {"this_property": ["The learned potential PET-OMat, relaxations of a supercell with a vacancy (95 atoms, 2 defect positions): 43 s on 16 vCPUs (Intel Xeon).", "r²SCAN relaxation in a fixed cell, 2 runs (4 k-points, spin-polarised): 84 s (96 atoms, 4 steps) and 1.8 min (95 atoms, 5 steps) on 16 vCPUs (AMD EPYC).", "r²SCAN single point, 3 runs (spin-polarised): from 16 s (24 atoms, 64 k-points) to 2.7 min (95 atoms, 16 k-points) on 16 vCPUs (AMD EPYC), summing to 3.9 min.", "r²SCAN single point (24 atoms, 16 k-points, spin-polarised): 16 s on 4 vCPUs (AMD EPYC).", "Together these used 2.1 vCPU-hours.", "Its runs, timed or not, include those on the perfect crystal, but not any shared ones behind its element's energy."]}}